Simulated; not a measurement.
{"formula": "Na3MnSc2S6", "space_group": "C2/m", "property": "relaxed structure and formation energy", "method": {"name": "r²SCAN", "program": "dft", "known_error": "On magnetic metals in our tests, it missed measured formation enthalpies by 0.08 eV per atom and volumes by 2% on average. Its competing phases and elements may have used any of our builds. Put on one zero, their energies agreed within 0.13 meV per atom in nine of ten, but about one magnetic run in fifty ended in another state."}, "notes": ["A learned potential took the relaxation's first steps, and DFT finished it. No distortion of lower symmetry was looked for, except any that an order of spins or orbitals brings, so the crystal may be unstable against one.", "The hull is built from a list of measured and predicted phases of these elements, in the same method. Most of those were relaxed by a learned potential and then loosely by DFT, which in a few left the potential's cell as it was.", "In our tests the cohesive energies of 22 transition metals missed by 0.4 eV per atom on average, and a compound carries its elements' errors in proportion.", "A label such as Na1 counts that element's sites, in the structure's order.", "Our list of phases has no other structure of this formula, so none was compared.", "r²SCAN can give a metal moments that are too large, or that the real one lacks, and can choose the wrong order."], "caution": "Some of these results are doubtful; see the notes after them.", "values": {"formation_energy_eV_per_atom": -1.697, "energy_above_hull_meV_per_atom": 31, "cohesive_energy_eV_per_atom": 4.38, "band_gap_eV": 0.0, "states_at_fermi_level_per_eV_per_atom": 0.04, "unenhanced_sommerfeld_coefficient_mJ_per_K2_per_mol_of_atoms": 0.09, "density_g_per_cm3": 2.87, "volume_Å3_per_atom": 19.58, "magnetic_order": "ferromagnetic", "kind_of_order_is_decided_in_this_method": false, "net_moment_μB_per_formula_unit": 4.0, "dimensions_of_bonding": 3, "is_polar": false, "nearest_neighbours_Å": {"Mn–S": 2.4, "Sc–S": 2.56, "Na–S": 2.8}, "neighbours": {"Na1": "6 S (4 at 2.82 and 2 at 2.96 Å) [NaS₆ octahedron, angles 81 to 99°]", "Na2": "6 S (2 at 2.80 and 4 at 2.86 Å) [NaS₆ octahedron, angles 78 to 101°]", "Mn": "6 S (2 at 2.40 and 4 at 2.57 Å) [MnS₆ octahedron]", "Sc": "6 S (2 at 2.56, 2 at 2.59 and 2 at 2.62 Å) [ScS₆ octahedron, angles 84 to 94°]", "S1": "1 Mn at 2.40 Å, 2 Sc at 2.62 Å and 3 Na (2 at 2.86 and 1 at 2.96 Å)", "S2": "2 Sc at 2.56 and 2.59 Å, 1 Mn at 2.57 Å and 3 Na (1 at 2.80, 1 at 2.82 and 1 at 2.86 Å)"}, "shortest_distances_of_other_pairs_Å": {"Sc–Sc": 3.67, "Na–Na": 3.69, "Mn–Sc": 3.71, "Na–Sc": 3.9, "Na–Mn": 3.92}, "lowest_mixture_of_other_formulas": [{"formula": "NaScS2", "space_group": "R-3m", "share_of_atoms": 0.667, "formation_energy_eV_per_atom": -2.018, "structure_is_from": "the Materials Project"}, {"formula": "NaMnS2", "space_group": "Pmn2_1", "share_of_atoms": 0.333, "formation_energy_eV_per_atom": -1.146, "structure_is_by_analogy": true}], "energy_above_that_mixture_meV_per_atom": 31}, "structure": {"cell": {"a": 6.376, "b": 11.235, "c": 6.878, "beta": 107.44}, "sites": [["Na", "2a", 0, 0, 0], ["Na", "4g", 0, 0.3325, 0], ["Mn", "2d", 0, 0.5, 0.5], ["Sc", "4h", 0, 0.1695, 0.5], ["S", "4i", 0.255, 0, 0.7048], ["S", "8j", 0.2391, 0.3363, 0.7185]], "relaxed_in": "r²SCAN", "before_relaxation": {"source": "a calculated one from the Alexandria database", "space_group": "C2/m", "cell": {"a": 6.397, "b": 11.235, "c": 6.94, "beta": 107.54}, "sites": [["Na", "2a", 0, 0, 0], ["Na", "4g", 0, 0.3325, 0], ["Mn", "2d", 0, 0.5, 0.5], ["Sc", "4h", 0, 0.1688, 0.5], ["S", "4i", 0.2544, 0, 0.7045], ["S", "8j", 0.2371, 0.3372, 0.7161]]}}, "notes_on_the_results": {"notes": ["The states at the Fermi level are averaged over about 0.1 eV. Its bands overlap so little that this average may be what gives it most of them, so they and the Sommerfeld coefficient are only rough.", "Through its 6 S, each Na shares edges with 6 Na, 2 Mn and 4 Sc, and corners with 2 Mn and 4 Sc. Through its 6 S, Mn shares edges with 6 Na and 6 Sc, and corners with 6 Na. Through its 6 S, Sc shares edges with 6 Na, 3 Mn and 3 Sc, and corners with 6 Na.", "The formation energy is relative to bcc Na, antiferromagnetic δ-Mn (lower in r²SCAN than its usual form), hcp Sc (ferromagnetic in r²SCAN, unlike the real metal; the moments lower that metal by about 40 meV per Sc atom) and orthorhombic S₈.", "The magnetic order is undecided, since the lowest states are too close to rank with confidence.", "The gap depends on the order: in r²SCAN and on the same k-points, another state, with opposed spins and no net moment, has a gap of 0.26 eV.", "Any gap is under 0.05 eV, as the valence and conduction bands touch or nearly do. They are at most 0.02 eV apart.", "Its bands, in r²SCAN, touch or overlap only slightly, and that functional can close a real gap."]}, "run_times": {"relaxation_and_ground_state": ["The learned potential PET-OMat, first guess at the structure, which DFT may not use (12 atoms): 6 s on 4 vCPUs (AMD EPYC).", "r²SCAN single point (12 atoms, 36 k-points, spin-polarised): 15 s on 4 vCPUs (Intel Xeon).", "r²SCAN single point, 11 runs (spin-polarised): from 11 s (12 atoms, 180 k-points, light settings) to 71 s (24 atoms, 256 k-points) on 16 vCPUs (Intel Xeon), summing to 4.8 min.", "r²SCAN relaxation (12 atoms, 180 k-points, spin-polarised, 6 steps): 42 s on 16 vCPUs (Intel Xeon).", "r²SCAN single point with band energies, 3 runs (12 atoms, 8×8×8 k-mesh, spin-polarised): from 21 s (bands at 5 k-points) to 49 s (bands at 273 k-points) on 16 vCPUs (Intel Xeon), summing to 95 s.", "Together these used 1.9 vCPU-hours."]}}